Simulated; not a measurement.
{"formula": "GeTe", "space_group": "R3m", "property": "the elastic constants, and the bulk, shear and Young's moduli", "method": {"name": "small strains, starting from the crystal as relaxed in optB86b-vdW", "program": "VASP 6.6.1", "run_in": "optB86b-vdW", "as_run": ["VASP strained the relaxed crystal, in optB86b-vdW."], "by_quantity": ["bulk modulus: optB86b-vdW, Hill's mean"], "in_general": "The cell is strained slightly along each independent direction, its atoms are relaxed, and the elastic constants are read from the stresses, in the ground state's own method and magnetic order. The moduli are Hill's means for a dense polycrystal at 0 K. They say how a perfect crystal gives at first, and nothing of when it yields or breaks. Our DFT code, VASP or ABINIT gives the forces and stresses, and our own scripts fit the constants to them. Outside our DFT code they also relax the atoms, and they correct VASP's stress for its cutoff."}, "notes": ["VASP strained the relaxed crystal, in optB86b-vdW."], "caution": "Some of these results are doubtful; see the notes after them.", "values": {"bulk_modulus_in_GPa": 37, "shear_modulus_in_GPa": 28, "Young's_modulus_in_GPa": 67}, "structure": {"cell": {"a": 4.204, "c": 10.731}, "sites": [["Ge", "3a", 0, 0, 0], ["Te", "3a", 0, 0, 0.4715]], "relaxed_in": "optB86b-vdW", "starting_structure": "a calculated one from the Materials Project"}, "notes_on_the_results": {"notes": ["Elastic constants in GPa (atoms relaxed under strains of about 1%, x along a and y in the plane of a and b): C₁₁ = 94.6, C₁₂ = 17.6, C₁₃ = 22.0, C₃₃ = 43.8, C₄₄ = 34.0, C₁₄ = −19.6.", "A polycrystal, by Hill's mean: bulk modulus 37.4 GPa, shear modulus 27.9 GPa, Young's modulus 67.1 GPa, Poisson's ratio 0.20. The crystal is so anisotropic that the mean is only a rough guide, since Reuss's and Voigt's bounds put the shear modulus between 23.1 and 32.8 GPa."]}, "run_times": {"this_calculation": ["The learned potential PET-OMat, finite-difference Hessian to precondition DFT's relaxation, 5 runs (2 atoms): 9 to 12 s each on 4 vCPUs (Intel Xeon), summing to 54 s.", "VASP, optB86b-vdW relaxation in a fixed cell for the elastic constants, 5 runs (2 atoms, 1,024 k-points): from 48 s (2 steps) to 2.2 min (3 steps) on 16 vCPUs, summing to 7.9 min.", "Together these used 2.2 vCPU-hours."]}}